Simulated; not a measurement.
{"formula": "AgCuGa2Te2Se2", "space_group": "C2", "property": "point defect", "of": {"defect": "F on Te's site"}, "method": {"name": "HSE06 supercell at one k-point, with the atoms held where r²SCAN+rVV10 left them after a search in PBEsol, and corrected for its size", "program": "VASP 6.6.1, with our DFT code for the band gap and the permittivities, our DFT code for the step to the valence-band top, and pydefect 0.10.1 for the correction", "known_error": "Twenty donors' levels were 0.13 eV from measured ones on average, but the eight deeper than 0.1 eV were 0.3 off and the worst 1.2. Any check of this hybrid's levels against measurement, here or in the notes, used r²SCAN's step from the supercell's highest filled level to the valence-band top. None was repeated with the hybrid's own step, which is used here. That step is calculated in our DFT code, and is taken to be the same in VASP."}, "notes": ["Charges from +1 to −1 were calculated, in a supercell of 48 atoms whose images lie 11.1 Å apart. There, at one mean-value k-point, away from Γ, VASP relaxed eleven defect structures with PBEsol, and then, with r²SCAN+rVV10, the best at each charge that the defect held. A relaxation stops, often at its first step in the second functional, once it is predicted to gain under 4 meV more in the first or 8 meV in the second, and that gain is counted. One that runs out of steps may have up to 50 meV left. The size correction (after Kumagai and Oba) uses a static permittivity of 12.0 to 12.6 by axis.", "Only the nearest neighbours are listed, so longer bonds may be left out.", "The remaining notes are on the crystal's structure and ground state.", "r²SCAN+rVV10 puts Cu's and Ag's filled d levels too high, so such a compound's gap is typically 0.6 to 1.1 eV too narrow, and can close.", "With spin–orbit coupling a gap in r²SCAN+rVV10 is usually too narrow, so it needn't be nearer the real one than the gap without."], "structure": {"cell": {"a": 8.38, "b": 11.56, "c": 5.911, "beta": 134.21}, "sites": [["Ag", "2a", 0, 0, 0], ["Cu", "2b", 0, 0.7792, 0.5], ["Ga", "2a", 0, 0.5096, 0], ["Ga", "2b", 0, 0.2717, 0.5], ["Te", "4c", 0.2378, 0.6477, 0.9853], ["Se", "4c", 0.2315, 0.3855, 0.466]], "relaxed_in": "r²SCAN+rVV10", "starting_structure": "a calculated one from the Materials Project"}, "values": {"host_band_gap_eV": 1.19, "stable_charges": [1, -1], "transition_levels": [{"charges": "+1/-1", "above_valence_band_eV": 0.58, "below_conduction_band_eV": 0.61}]}, "ground_state": {"method": "r²SCAN+rVV10", "program": "our DFT code", "energy_above_hull_meV_per_atom": 34, "magnetic_order": "none"}, "notes_on_the_results": {"notes": ["VASP then ran HSE06 on three of the defect's structures and on the perfect cell, with the atoms held. Those are the states that were stable in r²SCAN or might become so, and the hybrid hasn't tested any other charge. The valence-band top is the perfect cell's highest level, moved by HSE06's own step from its k-point to the true top, and the gap of 1.2 eV is HSE06's by our DFT code. These values leave out spin–orbit coupling, which narrows the ground state's gap by 0.12 eV. The step from the perfect cell's highest filled level to the valence-band top is 0.20 eV, by two HSE06 runs in our DFT code on r²SCAN+rVV10's structures: the perfect supercell at its one k-point, and the crystal's own cell on a k-mesh. Having only one k-point shifts that level, usually downwards through the exact exchange, and counting the step from it cancels that error.", "As the Fermi level rises through the gap, the defect's charge goes from +1 to −1. (+1/−1) lies 0.58 eV above the valence-band top and 0.61 eV below the conduction-band bottom. It takes more than one electron at once (negative U), and there the charge 0 lies 0.23 eV higher.", "Counting from the valence-band top, the study from r²SCAN+rVV10's energies, in the same gap, has (+1/−1) at 0.48 eV.", "At a charge of +1, it has 2 Ga at 2.00 to 2.04 Å, where Te had 1 Cu at 2.56 Å, 2 Ga at 2.61 Å and 1 Ag at 2.74 Å (of which 1 Ag is now 3.53 Å away and 1 Cu is now 3.97 Å away), and lies 1.0 Å off the site. At a charge of −1, it has 1 Ga at 1.83 Å and 1 Cu at 2.74 Å, where Te had 1 Cu at 2.56 Å, 2 Ga at 2.61 Å and 1 Ag at 2.74 Å (of which 1 Ag is now 3.04 Å away and 1 Ga is now 2.93 Å away), and lies 1.2 Å off the site, and one Ga atom has moved 0.9 Å towards the defect's site."]}, "run_times": {"this_property": ["Our DFT code, r²SCAN single point, 2 runs (8 atoms): 11 s (48 k-points) and 45 s (200 k-points) on 4 vCPUs (Intel Xeon).", "Our DFT code, r²SCAN single point with band energies, 3 runs (8 atoms): from 13 s (112 k-points, bands at 4 k-points) to 39 s (120 k-points, bands at 180 k-points) on 4 vCPUs, summing to 75 s.", "Our DFT code, HSE06 single point with band energies (8 atoms, 75 k-points, bands at 2 k-points): 1.9 min on 16 vCPUs (Intel Xeon 6975P-C).", "Our DFT code, r²SCAN DFPT Γ-point phonons, permittivity and Born charges with their ground state (8 atoms, 200 k-points, further k-points of its own for the field's response): 2.9 min on 16 vCPUs (AMD EPYC).", "pydefect, finite-size charge corrections, 12 runs: 1 to 2 s each on 4 vCPUs (AMD EPYC), summing to 18 s.", "Our DFT code, HSE06 single point of the perfect supercell for the step to the valence-band top (48 atoms, 1 k-point): 22 s on 16 vCPUs (Intel Xeon).", "Our DFT code, HSE06 single point with band edges for the step to the valence-band top (8 atoms, 125 k-points): 56 s on 16 vCPUs (Intel Xeon).", "Its runs, timed or not, include those on the perfect crystal, and the semilocal search for the defect's structures."]}}